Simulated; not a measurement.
{"series": "P in place of Mo at the grain boundaries of MoSi2 (C11b)", "what_changes": "the boundary", "about": "These values are gathered from the members' own records, and the series may have further members that aren't given here. A pair of members is compared in the methods that have both. The methods disagree on it if two put it in opposite orders, each by more than any stated margin, and it's otherwise too close to tell if one is within that margin. Signs are counted likewise. A percentage is null where the mean size is within the margin. Agreement between methods doesn't show that they're right.", "quantities": [{"quantity": "segregation energy, in eV: the guest's lowest form at the boundary less its lowest in the bulk, so negative where it's bound", "methods_and_checks": ["r²SCAN relaxations, from a learned potential's search, with the other methods as single points on those structures, scaled to their own lattices. They're at 0 K, with one guest in a small periodic cell. A guest is kept to its named sort of site, in the bulk too, though it may prefer another. In our tests on 6 cases in conducting compounds, twice the area moved the lowest segregation energy by 0.03 eV on average (3% of the mean size, and at most 0.05 eV), and the change in the work of separation by 0.02 eV on average (2% of the mean size, and at most 0.03 eV). Harder searches on other potentials found a form over 0.05 eV lower, in the bulk or at the boundary, in 1 of 20 random cases, and on the faces in 1 of 20. The wider cells were of NiAl, RuAl and TiN, the searches were in those, ZrN and TaN, and neither had a silicide or an antisite. The perfect crystal's energy, from which a segregation energy counts, is corrected to a cell of 432 sites, by a method's own change there, or else by that of r²SCAN (or RPBE, for RPBE+D4). In MoSi2 and WSi2 a defect's energy can converge slowly with the cell's size. So a weak binding's sign may differ at a lower coverage. Too few measurements could be compared to pass or fail our segregation energies in conducting compounds. Against the only one, a loosely measured free energy in NiAl, r²SCAN bound the guest too strongly, by 438% of the measured size."], "members": [{"member": "(103)[010] symmetric tilt boundary", "r²SCAN": -1.4, "PBEsol": -1.33, "RPBE": -1.27}, {"member": "(211) twin boundary", "r²SCAN": -2.45, "PBEsol": -2.23, "RPBE": -2.14}, {"member": "(112)[1-10] symmetric tilt boundary", "r²SCAN": -2.54, "PBEsol": -2.35, "RPBE": -2.21}, {"member": "(114)[1-10] symmetric tilt boundary", "r²SCAN": -2.73, "PBEsol": -2.51, "RPBE": -2.38}], "agreement": {"margin": 0.05, "all methods": {"on_each_member's_sign": {"agree": 4, "disagree": 0}, "on_each_pair's_order": {"agree": 6, "disagree": 0}}, "PBEsol against r²SCAN": {"on_each_member's_sign": {"agree": 4, "disagree": 0}, "on_each_pair's_order": {"agree": 6, "disagree": 0}, "mean_difference": 0.175, "mean_absolute_difference_as_percent_of_the_mean_size": 7.7, "mean_absolute_difference_in_changes_between_members_as_percent_of_their_mean_size": 11.8}, "RPBE against r²SCAN": {"on_each_member's_sign": {"agree": 4, "disagree": 0}, "on_each_pair's_order": {"agree": 6, "disagree": 0}, "mean_difference": 0.28, "mean_absolute_difference_as_percent_of_the_mean_size": 12.3, "mean_absolute_difference_in_changes_between_members_as_percent_of_their_mean_size": 16.7}}}, {"quantity": "change in the ideal work of separation, in eV for each guest, when the boundary is parted into two free faces, with the guest in its lowest form on or just under either face", "methods_and_checks": ["r²SCAN relaxations, from a learned potential's search, with the other methods as single points on those structures, scaled to their own lattices. They're at 0 K, with one guest in a small periodic cell. A guest is kept to its named sort of site, in the bulk too, though it may prefer another. In our tests on 6 cases in conducting compounds, twice the area moved the lowest segregation energy by 0.03 eV on average (3% of the mean size, and at most 0.05 eV), and the change in the work of separation by 0.02 eV on average (2% of the mean size, and at most 0.03 eV). Harder searches on other potentials found a form over 0.05 eV lower, in the bulk or at the boundary, in 1 of 20 random cases, and on the faces in 1 of 20. The wider cells were of NiAl, RuAl and TiN, the searches were in those, ZrN and TaN, and neither had a silicide or an antisite. Too few measurements could be compared to pass or fail our changes to cohesion in conducting compounds. r²SCAN had the right sign for 0 of 2 guests that mechanical tests find to strengthen NiAl's boundaries, or for 2 of 2 with the guest left where the cut finds it. No other compound was checked."], "members": [{"member": "(103)[010] symmetric tilt boundary", "r²SCAN": -4.5, "PBEsol": -3.89, "RPBE": -4.05}, {"member": "(211) twin boundary", "r²SCAN": -3.05, "PBEsol": -2.78, "RPBE": -2.83}, {"member": "(112)[1-10] symmetric tilt boundary", "r²SCAN": -2.48, "PBEsol": -2.29, "RPBE": -2.24}, {"member": "(114)[1-10] symmetric tilt boundary", "note": "A form on the faces that relaxed about 0.3 eV lower isn't counted, since in it the guest and another defect lie apart. In r²SCAN, on the faces, the cell without the guest is magnetic, which may be an artefact. So its faces are metastable, and the value of a guest that disturbs them is unsure by up to about 0.4 eV.", "r²SCAN": -3.97, "PBEsol": -3.71, "RPBE": -3.67}], "agreement": {"margin": 0.05, "all methods": {"on_each_member's_sign": {"agree": 4, "disagree": 0}, "on_each_pair's_order": {"agree": 6, "disagree": 0}}, "PBEsol against r²SCAN": {"on_each_member's_sign": {"agree": 4, "disagree": 0}, "on_each_pair's_order": {"agree": 6, "disagree": 0}, "mean_difference": 0.333, "mean_absolute_difference_as_percent_of_the_mean_size": 9.5, "mean_absolute_difference_in_changes_between_members_as_percent_of_their_mean_size": 18.2}, "RPBE against r²SCAN": {"on_each_member's_sign": {"agree": 4, "disagree": 0}, "on_each_pair's_order": {"agree": 6, "disagree": 0}, "mean_difference": 0.302, "mean_absolute_difference_as_percent_of_the_mean_size": 8.6, "mean_absolute_difference_in_changes_between_members_as_percent_of_their_mean_size": 10.7}}}]}